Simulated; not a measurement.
{"formula": "KOsBr6", "space_group": "R-3m", "property": "relaxed structure and formation energy", "method": {"name": "r²SCAN+rVV10", "program": "dft"}, "notes": ["The values with spin–orbit coupling rest on a further run, with no atom moved and the spins started along c. All the others leave it out.", "The hull is built from a list of measured and predicted phases of these elements, in the same method. Most of those were relaxed by a learned potential and then loosely by DFT, which in a few left the potential's cell as it was.", "In our tests the cohesive energies of 22 transition metals missed by 0.4 eV per atom on average, and a compound carries its elements' errors in proportion.", "The formation energy is relative to bcc K, hcp Os and solid Br₂.", "Its gap is called direct or indirect in the zone of the magnetic cell, which is twice as large as the crystal's primitive cell and folds its bands.", "Without a U, the gap in r²SCAN+rVV10 of a compound with moments on an open d shell can be several times too narrow.", "The magnetic orders were compared without spin–orbit coupling, which is strong on Os, and can change which is lowest.", "r²SCAN+rVV10 can choose the wrong magnetic order, or give one to a crystal that really has none."], "structure": {"cell": {"a": 9.944, "c": 8.603}, "sites": [["K", "3a", 0, 0, 0], ["Os", "3b", 0, 0, 0.5], ["Br", "18h", 0.1165, 0.8835, 0.6658]], "relaxed_in": "r²SCAN+rVV10", "before_relaxation": {"source": "a calculated one, made by putting other elements into a structure from the Materials Project or the Crystallography Open Database and relaxing it with the learned potential PET-OMat", "space_group": "R-3m", "cell": {"a": 11.137, "c": 8.468}, "sites": [["K", "3a", 0, 0, 0], ["Os", "3b", 0, 0, 0.5], ["Br", "18h", 0.1053, 0.8947, 0.6693]]}}, "values": {"formation_energy_eV_per_atom": -0.657, "energy_above_hull_meV_per_atom": 23, "cohesive_energy_eV_per_atom": 2.96, "band_gap_eV": 0.61, "gap_is_direct": false, "least_direct_gap_eV": 0.72, "density_g_per_cm3": 4.79, "volume_Å3_per_atom": 30.7, "magnetic_order": "antiferromagnetic", "kind_of_order_is_decided_in_this_method": true, "net_moment_μB_per_formula_unit": 0.0, "formation_energy_with_spin_orbit_eV_per_atom": -0.659, "band_gap_with_spin_orbit_eV": 0.56, "dimensions_of_bonding": 3, "is_polar": false, "nearest_neighbours_Å": {"Os–Br": 2.46, "K–Br": 3.51}, "neighbours": {"K": "12 Br (6 at 3.51 and 6 at 3.74 Å)", "Os": "6 Br at 2.46 Å [OsBr₆ octahedron]", "Br": "1 Os at 2.46 Å and 2 K at 3.51 and 3.74 Å"}, "lowest_mixture_of_other_formulas": [{"formula": "OsBr5", "space_group": "P-1", "share_of_atoms": 0.45, "formation_energy_eV_per_atom": -0.213, "structure_is_from": "OQMD"}, {"formula": "K2OsBr6", "space_group": "I4/mmm", "share_of_atoms": 0.45, "formation_energy_eV_per_atom": -1.044, "structure_is_from": "the Materials Project"}, {"formula": "KBr3", "space_group": "Pnma", "share_of_atoms": 0.1, "formation_energy_eV_per_atom": -1.036, "structure_is_by_analogy": true}], "energy_above_that_mixture_meV_per_atom": 13}, "notes_on_the_results": {"notes": ["DFT reaches this structure both by itself and after a learned potential has taken the relaxation's first steps. No distortion of lower symmetry was looked for, except any that an order of spins or orbitals brings, so the crystal may be unstable against one.", "The crystal's strongest bonds, judged by their lengths, formed chains before its relaxation, and now form a three-dimensional network. A bond that joins them, K–Br, has shortened from 4.40 to 3.74 Å.", "The crystal lies 23 meV per atom above another structure of this formula, one from Alexandria in space group C2/c. That structure has a formation energy of −0.679 eV per atom and 31.3 Å³ per atom, and is listed with 16 atoms in its primitive cell. On its own mesh of k-points, that structure's gap is 0.9 eV in r²SCAN+rVV10 (a full calculation may find another magnetic order, and a gap that differs by about 1 eV)."], "on_the_method": {"known_error": "On compounds with a large volume per atom in our tests, it missed measured formation enthalpies by 0.06 eV per atom and volumes by 1.7% on average. Its competing phases and elements may have used any of our builds. Put on one zero, their energies agreed within 0.13 meV per atom in nine of ten, but about one magnetic run in fifty ended in another state."}}, "run_times": {"relaxation_and_ground_state": ["r²SCAN+rVV10 single point, 10 runs: from 8 s (8 atoms, 54 k-points, light settings) to 27 s (16 atoms, 32 k-points, spin-polarised, light settings) on 4 vCPUs (Intel Xeon), summing to 2.6 min.", "r²SCAN+rVV10 single point, 3 runs (16 atoms, 32 k-points, spin-polarised, light settings): 8 to 16 s each on 16 vCPUs (Intel Xeon), summing to 35 s.", "r²SCAN+rVV10 relaxation, 5 runs (spin-polarised): from 5 s (8 atoms, 100 k-points, 2 steps) to 19 s (16 atoms, 80 k-points, 5 steps) on 16 vCPUs (Intel Xeon), summing to 51 s.", "r²SCAN+rVV10 relaxation (8 atoms, 28 k-points, spin-polarised, 6 steps): 20 s on 4 vCPUs (Intel Xeon).", "r²SCAN+rVV10 single point with band energies, 4 runs (16 atoms, spin-polarised): from 11 s (80 k-points, bands at 11 k-points) to 29 s (80 k-points, bands at 60 k-points) on 16 vCPUs (Intel Xeon), summing to 71 s.", "r²SCAN+rVV10+SOC single point with band energies (16 atoms, 3×3×3 k-mesh, bands at 9 k-points): 30 s on 16 vCPUs (Intel Xeon).", "Together these used 61 vCPU-minutes."]}}